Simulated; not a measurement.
{"series": "Ions by the loss of OH from SnFₙ(OH)2, in the gas", "what_changes": "the number of F ligands, n", "about": "These values are gathered from the members' own records, and the series may have further members that aren't given here. A pair of members is compared in the methods that have both. The methods disagree on it if two put it in opposite orders, each by more than any stated margin, and it's otherwise too close to tell if one is within that margin. Signs are counted likewise. A percentage is null where the mean size is within the margin. Agreement between methods doesn't show that they're right.", "quantities": [{"quantity": "the threshold at 0 K of dissociative attachment, with the electron on what is lost, in eV", "methods_and_checks": ["A threshold is the least energy that an electron has to bring for the parts at rest, with no barrier or resonance calculated, and a negative one means that the step gives out energy. Single points in PySCF, in a triple-zeta basis with diffuse functions (quadruple zeta for CCSD(T)), on ωB97X-D3(BJ) structures, with a shared spin–orbit shift and, unless the value is vertical, zero-point energy. A member may never have been made. Each ion has the lowest form that any start reached. Other isomers weren't searched for, and may lie lower. Thresholds of attachment aren't checked against measurements."], "members": [{"member": "e⁻ + Sn(OH)2 → Sn(OH) + OH⁻", "ωB97M-V": 2.38, "PBE0-D3(BJ)": 2.4, "r²SCAN-D4": 2.43, "B2GP-PLYP-D3(BJ)": 2.36, "CCSD(T)": 2.37}, {"member": "e⁻ + SnF(OH)2 → SnF(OH) + OH⁻", "ωB97M-V": -0.06, "PBE0-D3(BJ)": 0.09, "r²SCAN-D4": 0.17, "B2GP-PLYP-D3(BJ)": -0.15, "CCSD(T)": -0.12}, {"member": "e⁻ + SnF2(OH)2 → SnF2(OH) + OH⁻", "ωB97M-V": 1.95, "PBE0-D3(BJ)": 1.95, "r²SCAN-D4": 1.88, "B2GP-PLYP-D3(BJ)": 1.93, "CCSD(T)": 2.05}], "agreement": {"margin": 0.05, "all methods": {"on_each_member's_sign": {"agree": 2, "disagree": 1}, "on_each_pair's_order": {"agree": 3, "disagree": 0}}, "PBE0-D3(BJ) against ωB97M-V": {"on_each_member's_sign": {"agree": 2, "disagree": 1}, "on_each_pair's_order": {"agree": 3, "disagree": 0}, "mean_difference": 0.0567, "mean_absolute_difference_as_percent_of_the_mean_size": 3.9, "mean_absolute_difference_in_changes_between_members_as_percent_of_their_mean_size": 6.1}, "r²SCAN-D4 against ωB97M-V": {"on_each_member's_sign": {"agree": 2, "disagree": 1}, "on_each_pair's_order": {"agree": 3, "disagree": 0}, "mean_difference": 0.07, "mean_absolute_difference_as_percent_of_the_mean_size": 8.0, "mean_absolute_difference_in_changes_between_members_as_percent_of_their_mean_size": 12.3}, "B2GP-PLYP-D3(BJ) against ωB97M-V": {"on_each_member's_sign": {"agree": 3, "disagree": 0}, "on_each_pair's_order": {"agree": 3, "disagree": 0}, "mean_difference": -0.0433, "mean_absolute_difference_as_percent_of_the_mean_size": 3.0, "mean_absolute_difference_in_changes_between_members_as_percent_of_their_mean_size": 2.9}, "CCSD(T) against ωB97M-V": {"on_each_member's_sign": {"agree": 3, "disagree": 0}, "on_each_pair's_order": {"agree": 3, "disagree": 0}, "mean_difference": 0.01, "mean_absolute_difference_as_percent_of_the_mean_size": 3.9, "mean_absolute_difference_in_changes_between_members_as_percent_of_their_mean_size": 6.6}}}, {"quantity": "the threshold at 0 K of dissociative ionisation, in eV", "methods_and_checks": ["A threshold is the least energy that an electron has to bring for the parts at rest, with no barrier or resonance calculated, and a negative one means that the step gives out energy. Single points in PySCF, in a triple-zeta basis with diffuse functions (quadruple zeta for CCSD(T)), on ωB97X-D3(BJ) structures, with a shared spin–orbit shift and, unless the value is vertical, zero-point energy. A member may never have been made. Each ion has the lowest form that any start reached. Other isomers weren't searched for, and may lie lower. The check that follows covers only the members that are marked as within it. On 16 measured thresholds of dissociative ionisation (of halomethanes, three hydrides and three carbonyls), ωB97M-V is off by a mean of 0.25 eV (2.1%), which passes the limit of 3% that was set beforehand, as do its trends."], "members": [{"member": "e⁻ + Sn(OH)2 → Sn(OH)⁺ + OH + 2 e⁻", "ωB97M-V": 10.76, "PBE0-D3(BJ)": 10.72, "r²SCAN-D4": 10.84, "B2GP-PLYP-D3(BJ)": 10.76, "CCSD(T)": 10.86}, {"member": "e⁻ + SnF(OH)2 → SnF(OH)⁺ + OH + 2 e⁻", "ωB97M-V": 11.87, "PBE0-D3(BJ)": 11.76, "r²SCAN-D4": 11.82, "B2GP-PLYP-D3(BJ)": 11.88, "CCSD(T)": 11.98}, {"member": "e⁻ + SnF2(OH)2 → SnF2(OH)⁺ + OH + 2 e⁻", "ωB97M-V": 13.05, "PBE0-D3(BJ)": 12.93, "r²SCAN-D4": 12.96, "B2GP-PLYP-D3(BJ)": 13.06, "CCSD(T)": 13.16}], "agreement": {"margin": 0.05, "all methods": {"on_each_member's_sign": {"agree": 3, "disagree": 0}, "on_each_pair's_order": {"agree": 3, "disagree": 0}}, "PBE0-D3(BJ) against ωB97M-V": {"on_each_member's_sign": {"agree": 3, "disagree": 0}, "on_each_pair's_order": {"agree": 3, "disagree": 0}, "mean_difference": -0.09, "mean_absolute_difference_as_percent_of_the_mean_size": 0.8, "mean_absolute_difference_in_changes_between_members_as_percent_of_their_mean_size": 3.5}, "r²SCAN-D4 against ωB97M-V": {"on_each_member's_sign": {"agree": 3, "disagree": 0}, "on_each_pair's_order": {"agree": 3, "disagree": 0}, "mean_difference": -0.02, "mean_absolute_difference_as_percent_of_the_mean_size": 0.6, "mean_absolute_difference_in_changes_between_members_as_percent_of_their_mean_size": 7.4}, "B2GP-PLYP-D3(BJ) against ωB97M-V": {"on_each_member's_sign": {"agree": 3, "disagree": 0}, "on_each_pair's_order": {"agree": 3, "disagree": 0}, "mean_difference": 0.00667, "mean_absolute_difference_as_percent_of_the_mean_size": 0.1, "mean_absolute_difference_in_changes_between_members_as_percent_of_their_mean_size": 0.4}, "CCSD(T) against ωB97M-V": {"on_each_member's_sign": {"agree": 3, "disagree": 0}, "on_each_pair's_order": {"agree": 3, "disagree": 0}, "mean_difference": 0.107, "mean_absolute_difference_as_percent_of_the_mean_size": 0.9, "mean_absolute_difference_in_changes_between_members_as_percent_of_their_mean_size": 0.4}}}, {"quantity": "the threshold at 0 K of dissociative attachment, with the electron on what remains, in eV", "methods_and_checks": ["A threshold is the least energy that an electron has to bring for the parts at rest, with no barrier or resonance calculated, and a negative one means that the step gives out energy. Single points in PySCF, in a triple-zeta basis with diffuse functions (quadruple zeta for CCSD(T)), on ωB97X-D3(BJ) structures, with a shared spin–orbit shift and, unless the value is vertical, zero-point energy. A member may never have been made. Each ion has the lowest form that any start reached. Other isomers weren't searched for, and may lie lower. Thresholds of attachment aren't checked against measurements."], "members": [{"member": "e⁻ + Sn(OH)2 → Sn(OH)⁻ + OH", "ωB97M-V": 3.29, "PBE0-D3(BJ)": 3.08, "r²SCAN-D4": 3.08, "B2GP-PLYP-D3(BJ)": 3.31, "CCSD(T)": 3.28}, {"member": "e⁻ + SnF(OH)2 → SnF(OH)⁻ + OH", "ωB97M-V": 0.89, "PBE0-D3(BJ)": 0.85, "r²SCAN-D4": 0.93, "B2GP-PLYP-D3(BJ)": 0.86, "CCSD(T)": 0.9}, {"member": "e⁻ + SnF2(OH)2 → SnF2(OH)⁻ + OH", "ωB97M-V": -0.09, "PBE0-D3(BJ)": -0.09, "r²SCAN-D4": -0.07, "B2GP-PLYP-D3(BJ)": -0.11, "CCSD(T)": 0.04}], "agreement": {"margin": 0.05, "all methods": {"on_each_member's_sign": {"agree": 2, "disagree": 0, "too_close_to_tell": 1}, "on_each_pair's_order": {"agree": 3, "disagree": 0}}, "PBE0-D3(BJ) against ωB97M-V": {"on_each_member's_sign": {"agree": 3, "disagree": 0}, "on_each_pair's_order": {"agree": 3, "disagree": 0}, "mean_difference": -0.0833, "mean_absolute_difference_as_percent_of_the_mean_size": 5.9, "mean_absolute_difference_in_changes_between_members_as_percent_of_their_mean_size": 6.2}, "r²SCAN-D4 against ωB97M-V": {"on_each_member's_sign": {"agree": 3, "disagree": 0}, "on_each_pair's_order": {"agree": 3, "disagree": 0}, "mean_difference": -0.05, "mean_absolute_difference_as_percent_of_the_mean_size": 6.3, "mean_absolute_difference_in_changes_between_members_as_percent_of_their_mean_size": 7.4}, "B2GP-PLYP-D3(BJ) against ωB97M-V": {"on_each_member's_sign": {"agree": 3, "disagree": 0}, "on_each_pair's_order": {"agree": 3, "disagree": 0}, "mean_difference": -0.01, "mean_absolute_difference_as_percent_of_the_mean_size": 1.6, "mean_absolute_difference_in_changes_between_members_as_percent_of_their_mean_size": 1.5}, "CCSD(T) against ωB97M-V": {"on_each_member's_sign": {"agree": 2, "disagree": 0, "too_close_to_tell": 1}, "on_each_pair's_order": {"agree": 3, "disagree": 0}, "mean_difference": 0.0433, "mean_absolute_difference_as_percent_of_the_mean_size": 3.5, "mean_absolute_difference_in_changes_between_members_as_percent_of_their_mean_size": 4.1}}}]}